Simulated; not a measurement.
{"formula": "Cs5NbO4F2", "space_group": "Amm2", "property": "refractive index and optical absorption", "method": {"name": "r²SCAN+rVV10 by independent particles, moved to HSE06's gap, without excitons, local fields, phonons or spin–orbit coupling", "program": "dft", "known_error": "In our tests on 54 crystals with direct gaps over 1.2 eV, it missed the refractive index measured below the gap by 3% on average, while Abbe numbers were about a quarter too high, and absorption near the edge was often only half the measured."}, "notes": ["The onsets share the error of HSE06's gap. In our tests on 35 oxides of early transition metals to which it gave over 4 eV, HSE06's gap was always wider than the measured one, mostly an edge of absorption, by 1.0 eV on average.", "The remaining notes are on the crystal's structure and ground state.", "In a wide-gap oxide of Ti, V, Nb, Ta, Mo or W, the gap in r²SCAN+rVV10 is typically 0 to 15% below the measured edge of absorption, by our tests."], "structure": {"cell": {"a": 8.409, "b": 10.619, "c": 6.891}, "sites": [["Cs", "2a", 0, 0, 0], ["Cs", "8f", 0.2634, 0.1797, 0.4923], ["Nb", "2b", 0.5, 0, -0.0041], ["O", "4c", 0.3202, 0, 0.1522], ["O", "4e", 0.5, 0.1419, 0.8379], ["F", "4d", 0, 0.2266, 0.7517]], "relaxed_in": "r²SCAN+rVV10", "starting_structure": "a calculated one from the Alexandria database"}, "values": {"refractive_index_at_long_wavelengths": 1.67, "electronic_permittivity": 2.8, "refractive_index_at_589_nm": 1.7, "refractive_index_at_589_nm_by_polarisation": {"along a": 1.7, "along b": 1.7, "along c": 1.69}, "birefringence_at_long_wavelengths": 0.007, "birefringence_at_589_nm": 0.008, "abbe_number": 47, "onset_of_direct_absorption_at_1_per_μm_eV": 5.81, "onset_above_band_gap_eV": 0.61, "onset_of_direct_absorption_at_10_per_μm_eV": 6.72, "direct_absorption_at_589_nm_per_μm": 0, "efficiency_of_an_ideal_solar_cell_0.5_μm_thick_by_direct_absorption_percent": 0.0}, "ground_state": {"method": "r²SCAN+rVV10", "program": "dft", "energy_above_hull_meV_per_atom": 28, "magnetic_order": "none"}, "notes_on_the_results": {"notes": ["Every transition is moved up by 1.04 eV, which makes the least direct gap 5.20 eV, as in HSE06. That is also its band gap.", "The transition across r²SCAN+rVV10's least direct gap, at Γ, is forbidden or nearly so: its Kane energy 2|p|²/m is under 0.01 eV. The first transition at that point whose mean Kane energy is 1 eV or more lies 1.92 eV higher.", "Direct absorption that is under 1 per μm, but can still matter in a thick piece, begins at the least direct gap of 5.20 eV.", "Some polarisation reaches 1 per μm at 5.75 eV, and at 5.93 eV all of them do, a spread of 0.18 eV. By axis, it is first reached at 5.78 eV along a, 5.75 eV along b and 5.93 eV along c.", "Up to 12 eV, the mean ε₂, smoothed by 0.1 eV, has peaks of 3.5 at 7.3 eV, 3.1 at 9.3 eV and 2.7 at 10.3 eV."]}, "run_times": {"this_property": ["HSE06 single point with band energies (12 atoms, 3×3×3 k-mesh, bands at 5 k-points): 10 s on 16 vCPUs (AMD EPYC).", "r²SCAN+rVV10 single point with independent-particle optics (12 atoms, 60 k-points, 30-point k-mesh for the optics, 109 bands, k·p interpolation between the k-points): 69 s on 4 vCPUs (Intel Xeon).", "r²SCAN+rVV10 single point with independent-particle optics (12 atoms, 60 k-points, 1 k-point for the optics, 34 empty bands): 65 s on 4 vCPUs (Intel Xeon).", "Together these used 12 vCPU-minutes."]}}